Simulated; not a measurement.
{"formula": "Mn2Ni3Si", "space_group": "P6_3/mmc", "property": "magnetocrystalline anisotropy and orbital moments", "method": {"name": "r²SCAN with spin–orbit coupling, in the projected form, by second variation, summed by tetrahedra", "program": "dft", "known_error": "On 20 ferromagnetic metals in our tests, given their measured structures and orders, it had the measured easy direction for 16 and the anisotropy constant within a factor of two for 10, but another order can reverse its sign. r²SCAN has no unique form for spins that can tilt. On 60 random magnets with small cells, in the DFT code but with smearing, older PAW data and coarser k-meshes, the spin–orbit part in its multicollinear form, which we trust less, differed from the projected form's by a median of 21%, and had the other sign for 6. In the projected form, second variation came within 10% of self-consistent runs for 56 of the 58 of those that had both."}, "notes": ["The anisotropy is for 0 K, and includes the dipolar energy. We haven't tested the orbital moments against measurements.", "The remaining notes are on the crystal's structure and ground state.", "r²SCAN can give a metal moments that are too large, or that the real one lacks, and can choose the wrong order.", "r²SCAN's large moments on Mn made several metals' volumes over 5% too large in our tests."], "structure": {"cell": {"a": 4.761, "c": 7.286}, "sites": [["Mn", "4f", "1/3", "2/3", 0.0655], ["Ni", "6h", 0.8298, 0.6596, 0.25], ["Si", "2a", 0, 0, 0]], "relaxed_in": "r²SCAN", "starting_structure": "a calculated one from the Alexandria database"}, "values": {"anisotropy_constant_MJ_per_m3": 0.25, "anisotropy_energy_meV_per_magnetic_atom": 0.055, "easy_axis": "c", "direction_is_clear_of_the_k_point_error": true, "orbital_moments_μB": {"spins along c": {"Mn": 0.015}, "spins along a": {"Mn": 0.013}}}, "ground_state": {"method": "r²SCAN", "program": "dft", "energy_above_hull_meV_per_atom": 3, "magnetic_order": "antiferromagnetic"}, "notes_on_the_results": {"notes": ["In the calculated order, spins are opposed in all of the Mn–Mn pairs at 2.69 Å and in all at 2.91 Å. The real crystal's pattern can be another.", "Spin–orbit coupling is added to the collinear state by second variation. In r²SCAN the spin moments within atomic spheres are Mn ±3.89 μB.", "The easy axis is c. Spins at right angles to it, along a, cost 0.055 meV per magnetic atom more, so K = 0.247 MJ/m³, to within about 0.062 from the k-points and how they are summed.", "In meV per magnetic atom, the energy along a less that along c is made of +0.042 from spin–orbit coupling in second variation with smearing, +0.028 from removing the smearing and −0.014 from the dipolar fields between the atoms (without a sample's shape). Half the change in each element's spin–orbit energy is Mn −0.067, Ni +0.103, Si −0.003. That splits what two elements cause together equally between them, and would add up to the first part if second order were exact. The shares leave out what removing the smearing adds, so they are at best a rough guide to which element causes the anisotropy.", "Orbital moments are means over a site's atoms, projected on orthogonalised (Löwdin) atomic orbitals, in second variation, and positive where parallel to the atom's spin.", "The dipolar part is summed over the spin density of the run without spin–orbit coupling. It leaves out each atom's field on itself, taking an atom to be all the points that lie nearest to it. With touching spheres as the atoms, it would be −0.016 meV per magnetic atom, in place of −0.014.", "In its projected form, r²SCAN sees the spin density only along the direction that is being tested, so a tilt of the spins away from that direction has no exchange field.", "The finest k-mesh has 8,640 points. The directions' energies are summed on it by tetrahedra, which have no smearing but converge more slowly with the k-mesh. The density, the spin and orbital moments and the elements' shares have a Gaussian smearing of 0.1 eV. The PAW data and the cutoff, of 528 eV, are the defaults of the DFT code."]}, "run_times": {"this_property": ["r²SCAN single point (12 atoms, 320 k-points, spin-polarised): 44 s on 4 vCPUs (Intel Xeon).", "NumPy and SciPy, dipolar sum over the spin density: 11 s on 4 vCPUs (Intel Xeon).", "r²SCAN single point with force-theorem magnetic anisotropy, continued from the converged state, 2 runs (12 atoms, 320 k-points, spin-polarised): 9.8 min (2,560-point k-mesh for the non-self-consistent bands) and 23 min (8,640-point k-mesh for the non-self-consistent bands) on 4 vCPUs (Intel Xeon).", "Together these used 2.2 vCPU-hours."]}}